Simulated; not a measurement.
{"material": "amorphous Ba₃₉Al₃₄Si₂₇ oxide", "family": "silicate glasses and oxynitrides", "design": {"base": "Si", "second": "Ba", "second_percent": 39, "third": "Al", "third_percent": 34, "fourth": null, "fourth_percent": 0, "nitrogen": 0}, "nominal_atomic_percent": {"Al": 13.93, "Ba": 15.98, "O": 59.02, "Si": 11.07}, "method": "One cell of this glass, which learned potentials quenched from the melt and DFT then relaxed. One cell's values scatter about the glass's. Springs kept the hot anions from pairing. So fast a quench leaves more disorder than a real glass has, and the composition may really crystallise or unmix. VASP then calculated the cells in r²SCAN+rVV10 at one k-point, without spin. A cell counts as relaxed if no force is over 0.15 eV/Å. A learned potential proposes how the ions follow a strain or a field, and directions in which it slides are pinned. That can leave one cell's modulus a fifth too high. The moduli are Voigt's averages, an upper bound. Neighbours are counted within 1.32 times the cation's usual distance to its three nearest anions, and their means are over the cations. The mean bond length averages each kind of bond's median. The formation energy is from the elements' crystals and molecules, whose runs had their own cutoff and k-meshes, with no correction. The electrons' responses are plain r²SCAN's. The spectrum is of independent electrons on a finer mesh, with the empty bands raised by HSE06's shift. Tauc's line is fitted where α is 30,000 to 200,000 per cm, and no gap is given where it ends well below the cells' lowest transitions. The index is at 633 nm, from ε∞ in a finite field, with that spectrum's dispersion.", "check_against_measurements": {"summary": "Against measurements on dense films and bulk glasses of oxides and oxynitrides, this method's mean error, and its root-mean-square error in a change, were: density 1% low and 5% (45 cases); Young's modulus 18% low and 21% (29 cases); index 1% high and 3% (34 cases); dielectric constant κ 3% low and 37% (76 cases); Tauc gap 13% low and 23% (31 cases, and 1 with no value). Over amorphous materials of all sorts, they were 1% high and 2% for 50 bond lengths, and 1% high and 13% for 53 coordination numbers. No formation energy or thermal conductivity was compared.", "properties": {"density": {"bar": "met", "least_change_taken_as_resolved": "12%"}, "Young's modulus": {"bar": "missed, with an error in a change of 21% (23% among films), against a bar of 11% and 64% for predicting no change", "least_change_taken_as_resolved": "26%"}, "refractive index": {"bar": "missed, with an error in a change of 4.1% among films, against a bar of 3.5% and 19% for predicting no change", "least_change_taken_as_resolved": "7%"}, "dielectric constant κ": {"bar": "missed, with an error in a change of 37% (45% among films), against a bar of 15% and 90% for predicting no change", "least_change_taken_as_resolved": "45%"}, "Tauc gap": {"bar": "missed, with an error in a change of 23%, against a bar of 9% and 39% for predicting no change", "least_change_taken_as_resolved": "26%"}, "mean bond length": {"bar": "missed, with an error in a change of 2.7% among films, against a bar of 2% and 22% for predicting no change", "least_change_taken_as_resolved": "4%"}, "mean coordination number": {"bar": "missed, with an error in a change of 13% (15% among films), against a bar of 10% and 69% for predicting no change", "least_change_taken_as_resolved": "17%"}}}, "atoms_in_the_cell": {"Al": 14, "Ba": 16, "O": 59, "Si": 11}, "density_g_per_cm3": 3.956, "youngs_modulus_gpa": 56.327, "mean_coordination": 5.366, "mean_bond_length_angstrom": 2.307, "formation_energy_ev_per_atom": -3.221, "static_dielectric_constant": 9.092, "refractive_index": 1.667, "tauc_gap_ev": 5.719, "bulk_modulus_gpa": 48.119, "shear_modulus_gpa": 21.583, "electronic_dielectric_constant": 2.729, "hse06_gap_between_levels_at_gamma_ev": 5.084, "failures": [], "structure_from_the_learned_potential": {"cubic_cell_side_angstrom": 11.734, "positions_angstrom": {"Al": [[2.318, 3.176, 4.068], [0.096, 3.107, 10.543], [3.899, 9.735, 11.457], [5.091, 7.082, 7.675], [10.23, 7.374, 4.798], [9.25, 10.26, 11.079], [10.616, 1.08, 0.346], [8.394, 5.805, 11.047], [7.63, 0.407, 9.371], [0.16, 3.251, 1.895], [3.901, 1.14, 4.375], [8.392, 4.302, 5.731], [8.274, 6.24, 2.9], [6.486, 5.32, 1.313]], "Ba": [[2.49, 7.981, 5.261], [6.059, 3.588, 8.379], [2.41, 7.532, 9.456], [11.143, 6.657, 1.142], [4.276, 10.936, 7.961], [8.875, 10.304, 2.823], [1.173, 11.099, 2.826], [4.771, 1.714, 1.178], [5.456, 4.693, 4.358], [0.487, 10.979, 9.54], [8.42, 2.601, 2.491], [8.422, 10.33, 6.811], [5.318, 8.732, 2.415], [11.347, 5.207, 7.78], [0.468, 1.333, 6.336], [2.886, 4.668, 0.342]], "O": [[1.87, 7.018, 0.399], [10.275, 11.118, 0.504], [11.674, 7.558, 8.932], [7.74, 9.992, 0.235], [3.752, 2.705, 10.213], [4.605, 5.635, 6.758], [6.902, 10.681, 4.431], [1.411, 10.432, 5.35], [8.25, 5.014, 4.111], [8.643, 5.449, 7.103], [6.934, 3.482, 6.037], [7.977, 4.232, 10.444], [7.117, 0.377, 1.678], [8.165, 2.068, 9.099], [9.27, 2.17, 11.612], [0.876, 8.421, 2.449], [6.748, 7.417, 7.302], [3.279, 7.217, 2.686], [6.699, 11.525, 8.076], [10.387, 3.423, 9.579], [11.416, 8.482, 5.401], [5.034, 6.336, 9.312], [10.784, 4.256, 2.889], [3.313, 3.535, 7.71], [10.676, 10.898, 4.515], [7.229, 7.039, 10.698], [2.876, 10.131, 10.139], [9.936, 3.454, 5.452], [4.808, 8.251, 11.107], [9.945, 6.295, 10.446], [5.159, 10.748, 0.443], [1.833, 3.411, 2.369], [4.815, 0.339, 5.651], [11.152, 1.654, 1.921], [8.344, 5.584, 1.122], [2.953, 9.382, 1.183], [0.17, 4.026, 0.306], [10.183, 8.841, 10.702], [2.012, 5.877, 7.265], [4.602, 9.45, 4.808], [11.145, 10.654, 7.096], [11.022, 5.822, 5.033], [9.061, 11.144, 9.607], [2.182, 1.398, 4.535], [4.497, 11.597, 3.269], [9.489, 7.47, 3.162], [2.981, 4.425, 5.206], [6.233, 3.714, 1.821], [6.562, 6.532, 2.617], [3.937, 8.347, 7.592], [4.116, 2.673, 3.597], [1.394, 3.677, 9.506], [0.649, 3.495, 4.829], [0.139, 1.396, 10.907], [9.097, 7.765, 8.4], [2.106, 1.295, 8.435], [8.833, 7.731, 5.806], [6.681, 0.538, 10.831], [5.312, 5.771, 0.115]], "Si": [[5.306, 10.877, 4.595], [11.584, 10.091, 5.63], [8.952, 2.943, 10.198], [6.719, 11.267, 0.353], [2.659, 2.701, 9.024], [3.141, 4.875, 6.75], [11.02, 4.278, 4.515], [5.624, 6.92, 10.71], [8.286, 7.033, 7.162], [10.229, 7.674, 9.591], [2.238, 7.969, 1.694]]}}, "structure_relaxed_by_dft": {"cubic_cell_side_angstrom": 11.712, "positions_angstrom": {"Al": [[2.317, 3.178, 4.063], [0.106, 3.098, 10.53], [3.893, 9.722, 11.436], [5.076, 7.077, 7.65], [10.216, 7.375, 4.781], [9.217, 10.229, 11.067], [10.602, 1.069, 0.364], [8.393, 5.778, 11.006], [7.591, 0.39, 9.353], [0.159, 3.249, 1.895], [3.906, 1.153, 4.386], [8.366, 4.287, 5.713], [8.271, 6.234, 2.882], [6.473, 5.314, 1.3]], "Ba": [[2.462, 7.926, 5.24], [6.052, 3.593, 8.36], [2.401, 7.511, 9.44], [11.136, 6.643, 1.129], [4.187, 10.905, 7.913], [8.888, 10.301, 2.832], [1.254, 11.074, 2.867], [4.743, 1.72, 1.168], [5.44, 4.714, 4.335], [0.453, 10.946, 9.522], [8.397, 2.611, 2.48], [8.365, 10.31, 6.794], [5.339, 8.733, 2.408], [11.322, 5.194, 7.774], [0.407, 1.361, 6.317], [2.891, 4.66, 0.332]], "O": [[1.878, 7.001, 0.402], [10.251, 11.088, 0.504], [11.653, 7.574, 8.893], [7.714, 9.971, 0.259], [3.774, 2.692, 10.181], [4.602, 5.624, 6.743], [6.882, 10.632, 4.408], [1.439, 10.416, 5.418], [8.245, 5.014, 4.098], [8.597, 5.432, 7.091], [6.91, 3.454, 5.998], [7.967, 4.205, 10.409], [7.097, 0.38, 1.708], [8.159, 2.036, 9.055], [9.257, 2.147, 11.583], [0.909, 8.385, 2.487], [6.726, 7.431, 7.28], [3.316, 7.171, 2.681], [6.63, 11.471, 8.085], [10.384, 3.389, 9.548], [11.389, 8.489, 5.388], [5.022, 6.334, 9.285], [10.764, 4.264, 2.877], [3.314, 3.515, 7.685], [10.716, 10.92, 4.496], [7.234, 7.017, 10.652], [2.842, 10.096, 10.128], [9.92, 3.455, 5.447], [4.824, 8.258, 11.077], [9.946, 6.261, 10.397], [5.137, 10.751, 0.449], [1.834, 3.403, 2.36], [4.835, 0.343, 5.645], [11.119, 1.657, 1.937], [8.332, 5.573, 1.103], [2.972, 9.351, 1.196], [0.167, 4.029, 0.307], [10.154, 8.808, 10.701], [2.003, 5.855, 7.268], [4.566, 9.426, 4.799], [11.085, 10.655, 7.093], [11.006, 5.828, 5.029], [9.022, 11.102, 9.588], [2.184, 1.408, 4.556], [4.463, 11.576, 3.27], [9.484, 7.468, 3.142], [2.973, 4.432, 5.189], [6.205, 3.711, 1.807], [6.559, 6.523, 2.603], [3.906, 8.327, 7.565], [4.114, 2.68, 3.597], [1.412, 3.674, 9.505], [0.65, 3.503, 4.816], [0.16, 1.393, 10.92], [9.071, 7.758, 8.383], [2.086, 1.286, 8.422], [8.814, 7.712, 5.783], [6.692, 0.562, 10.838], [5.303, 5.776, 0.106]], "Si": [[5.286, 10.848, 4.587], [11.574, 10.092, 5.641], [8.942, 2.912, 10.163], [6.703, 11.258, 0.374], [2.662, 2.688, 9.004], [3.136, 4.862, 6.738], [10.998, 4.286, 4.505], [5.626, 6.919, 10.678], [8.263, 7.023, 7.143], [10.21, 7.661, 9.566], [2.262, 7.935, 1.706]]}}, "run_times": ["melt and quench on the learned potential PET-MAD-S 1.6 (with VASP's single points, to correct its pressure), 6 runs (100 atoms): 5,458 to 8,655 s each on 4 vCPUs (AMD EPYC).", "r²SCAN+rVV10 relaxation in VASP, 6 runs (100 atoms): 306 to 1,330 s each on 16 vCPUs (AMD EPYC, Intel Xeon).", "r²SCAN response to a field in VASP, 4 runs (100 atoms): 1,039 to 2,629 s each on 16 vCPUs (AMD EPYC).", "r²SCAN+rVV10 force constants in VASP, 4 runs (100 atoms): 599 to 977 s each on 16 vCPUs (AMD EPYC, Intel Xeon).", "r²SCAN+rVV10 elastic constants in VASP, 6 runs (100 atoms): 780 to 2,576 s each on 16 vCPUs (AMD EPYC, Intel Xeon).", "HSE06 levels in VASP, 4 runs (100 atoms): 219 to 273 s each on 16 vCPUs (AMD EPYC, Intel Xeon).", "r²SCAN optical spectrum in VASP, 4 runs (100 atoms): 598 to 1,047 s each on 16 vCPUs (AMD EPYC, Intel Xeon)."]}